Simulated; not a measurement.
{"formula": "MnRh2Ir", "space_group": "I4/mmm", "property": "Mössbauer parameters", "of": {"nucleus": "193Ir"}, "method": {"name": "r²SCAN", "program": "dft", "known_error": "These runs use the DFT code's usual PAW data, as the ground state did."}, "notes": ["The hyperfine field rests on the calculated magnetic order, leaves out its orbital and dipolar parts, which can be as large, and isn't given as a value. It has hardly been tested at this nucleus, and may be several times off.", "Spin–orbit coupling is left out, which can move the gradients at and beside Ir. In our tests it moved some heavy elements' by next to nothing, and Bi's in Bi₂Se₃ by over half.", "The gradients are those of the magnetic state, whose order, uneven filling of the orbitals or slight distortion can give a site a gradient or an asymmetry that the structure's symmetry forbids.", "The remaining notes are on the crystal's structure and ground state.", "r²SCAN can give a metal moments that are too large, or that the real one lacks, and can choose the wrong order."], "structure": {"cell": {"a": 3.798, "c": 7.654}, "sites": [["Mn", "2a", 0, 0, 0], ["Rh", "4d", 0, 0.5, 0.25], ["Ir", "2b", 0, 0, 0.5]], "relaxed_in": "r²SCAN", "starting_structure": "a calculated one from the Alexandria database"}, "values": {"sites": {"Ir": {"isomer_shift_mm_per_s": 0.66, "quadrupole_splitting_mm_per_s": -0.21, "Vzz_1e21_V_per_m2": -1.36, "asymmetry": 0, "Vzz_axis": "along c", "contact_hyperfine_field_T": null}}}, "ground_state": {"method": "r²SCAN", "program": "dft", "energy_above_hull_meV_per_atom": 2, "magnetic_order": "antiferromagnetic"}, "notes_on_the_results": {"notes": ["The parameters are for atoms at rest. Velocities are for the γ ray of 73 keV. The splitting has the sign of eQVzz, for the ground level's tabulated quadrupole moment Q of +751 mb (Stone, IAEA, INDC(NDS)-0833, 2021).", "At Ir the calculation gives a contact hyperfine field of size 73.5 T.", "By Löwdin's projections in the DFT code, Ir's d orbitals hold 7.94 electrons, and dxy + dx²−y² − (dxz + dyz)/2 − dz² is +0.08, with z along the axis of Vzz. These counts move charge from anions to cations, so they compare only between sites with like neighbours, and to about 0.03 electron. A positive imbalance makes Vzz more positive, but uneven p orbitals, which aren't counted, often outweigh it.", "The isomer shift is against Ir metal, from the density at the nucleus by a straight line that is fitted to the measured shifts of 7 sites. So few sites make the known error itself unsure, and five of them are complex ions, which we calculated in salts of our own choice."]}, "run_times": {"this_property": ["r²SCAN single point with electric field gradients, 3 runs (8 atoms, 3,584 k-points, spin-polarised): 40 to 92 s each on 16 vCPUs (Intel Xeon), summing to 2.9 min.", "r²SCAN search for the lowest filling of the orbitals with electric field gradients (8 atoms, 3,584 k-points, spin-polarised): 73 s on 16 vCPUs (Intel Xeon).", "r²SCAN single point with electric field gradients on a coarser k-mesh as a check (8 atoms, 1,690 k-points, spin-polarised): 1.8 min on 4 vCPUs (Intel Xeon).", "r²SCAN single point (8 atoms, 810 k-points, spin-polarised): 71 s on 4 vCPUs (Intel Xeon).", "Together these used 78 vCPU-minutes."]}}